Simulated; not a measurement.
{"formula": "Cu2CdGeTe3S", "space_group": "Cm", "property": "point defect", "of": {"defect": "F on S's site"}, "method": {"name": "HSE06 supercell at one k-point, with the atoms held where r²SCAN+rVV10 left them after a search in PBEsol, and corrected for its size", "program": "VASP 6.6.1, with our DFT code for the band gap and the permittivities, and pydefect 0.10.1 for the correction", "known_error": "Twenty donors' levels were 0.13 eV from measured ones on average, but the eight deeper than 0.1 eV were 0.3 off and the worst 1.2."}, "notes": ["Charges from +1 to −1 were calculated, in a supercell of 48 atoms whose images lie 11.0 Å apart. There, at one mean-value k-point, away from Γ, VASP relaxed eleven defect structures with PBEsol, and then, with r²SCAN+rVV10, the best at each charge that the defect held. A relaxation stops, often at its first step in the second functional, once it is predicted to gain under 4 meV more in the first or 8 meV in the second, and that gain is counted. One that runs out of steps may have up to 50 meV left. The size correction (after Kumagai and Oba) uses a static permittivity of 12.4 to 13.9 by axis, from our DFT code's perturbation theory with r²SCAN. That functional gives this crystal a direct gap of only 0.28 eV, so the permittivity is a rough one, from a coarse k-mesh that avoids the points of high symmetry.", "Only the nearest neighbours are listed, so longer bonds may be left out.", "The remaining notes are on the crystal's structure and ground state.", "The ground state's two gaps alone don't show whether spin–orbit coupling has inverted the bands.", "r²SCAN+rVV10 puts Cu's and Ag's filled d levels too high, so such a compound's gap is typically 0.6 to 1.1 eV too narrow, and can close."], "values": {"host_band_gap_eV": 0.76, "stable_charges": [1, -1], "transition_levels": [{"charges": "+1/-1", "above_valence_band_eV": 0.51, "below_conduction_band_eV": 0.25}]}, "structure": {"cell": {"a": 8.445, "b": 8.477, "c": 7.086, "beta": 125.56}, "sites": [["Cu", "4b", 0, 0.2242, 0], ["Cd", "2a", 0.4713, 0, 0.4572], ["Ge", "2a", 0.0076, 0, 0.4664], ["Te", "2a", 0.6253, 0, 0.1921], ["Te", "4b", 0.1309, 0.2377, 0.7524], ["S", "2a", 0.0962, 0, 0.2144]], "relaxed_in": "r²SCAN+rVV10", "starting_structure": "a calculated one from the Open Quantum Materials Database"}, "ground_state": {"method": "r²SCAN+rVV10", "program": "our DFT code", "energy_above_hull_meV_per_atom": 34, "magnetic_order": "none"}, "notes_on_the_results": {"notes": ["VASP then ran HSE06 on two of the defect's structures and on the perfect cell, with the atoms held. Those are the states that were stable in r²SCAN or might become so, and the hybrid hasn't tested any other charge. The valence-band top is the perfect cell's highest level, moved by r²SCAN's step from its k-point to the true top, and the gap of 0.8 eV is HSE06's by our DFT code. These values leave out spin–orbit coupling, which narrows the ground state's gap by 0.08 eV.", "As the Fermi level rises through the gap, the defect's charge goes from +1 to −1. (+1/−1) lies 0.51 eV above the valence-band top and 0.25 eV below the conduction-band bottom. It takes more than one electron at once (negative U), and there the charge 0 lies 0.23 eV higher by a hydrogen-like estimate.", "Counting from the valence-band top, the study from r²SCAN+rVV10's energies, in the same gap, has (+1/−1) at 0.33 eV.", "At a charge of +1, it has 1 Ge at 1.80 Å, where S had 2 Cu at 2.27 Å, 1 Ge at 2.30 Å and 1 Cd at 2.58 Å (of which 2 Cu are now 3.25 to 3.45 Å away and 1 Cd is now 3.12 Å away), and lies 0.7 Å off the site, and 2 Cu atoms have moved 0.6 to 0.8 Å away from the defect's site. At a charge of −1, it has 2 Cu at 2.13 to 2.17 Å and 1 Cd at 2.26 Å, where S had 2 Cu at 2.27 Å, 1 Ge at 2.30 Å and 1 Cd at 2.58 Å (of which 1 Ge is now 2.81 Å away), and lies 0.9 Å off the site."]}, "run_times": {"this_property": ["Our DFT code, r²SCAN single point, 2 runs (8 atoms): 8 s (48 k-points) and 20 s (200 k-points) on 4 vCPUs (AMD EPYC).", "Our DFT code, r²SCAN single point with band energies (8 atoms, 120 k-points, bands at 172 k-points): 15 s on 16 vCPUs (AMD EPYC).", "Our DFT code, r²SCAN single point with band energies, 2 runs (8 atoms): 13 s (120 k-points, bands at 10 k-points) and 16 s (100 k-points, bands at 4 k-points) on 4 vCPUs.", "Our DFT code, HSE06 single point with band energies, 2 runs (8 atoms, 75 k-points): 62 s (bands at 3 k-points) and 2.4 min (bands at 5 k-points) on 16 vCPUs.", "Our DFT code, HSE06 single point (8 atoms, 75 k-points): 70 s on 16 vCPUs (AMD EPYC).", "Our DFT code, r²SCAN DFPT permittivity and Born charges with their ground state (8 atoms, 45 k-points): 10 min on 4 vCPUs (Intel Xeon 6975P-C).", "Our DFT code, r²SCAN DFPT Γ-point phonons with their ground state (8 atoms, 45 k-points): 47 min on 4 vCPUs (Intel Xeon 6975P-C).", "pydefect, finite-size charge corrections, 12 runs: 2 to 3 s each on 4 vCPUs, summing to 32 s.", "Its runs, timed or not, include those on the perfect crystal, and the semilocal search for the defect's structures."]}}